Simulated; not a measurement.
{"series": "added O, on bare VN(100)", "what_changes": "the coverage", "about": "These values are gathered from the members' own records, and the series may have further members that aren't given here. A pair of members is compared in the methods that have both. The methods disagree on it if two put it in opposite orders, each by more than any stated margin, and it's otherwise too close to tell if one is within that margin. Signs are counted likewise. A percentage is null where the mean size is within the margin. Agreement between methods doesn't show that they're right.", "quantities": [{"quantity": "the mean energy of 1/2 O₂(g) → O(surface), in eV", "methods_and_checks": ["r²SCAN+rVV10, on the lowest structures that a search on learned potentials and DFT's relaxations found. A mean or a change counts from the starting surface. RPBE and rev-vdW-DF2 are single points on the r²SCAN+rVV10 structures and lattice, and of those only rev-vdW-DF2 has dispersion. The cell keeps the untreated lattice, so a modified layer can be strained. Energies have no zero-point, thermal or spin–orbit terms, and none is a barrier. These values haven't been checked against measurements."], "members": [{"member": "1.5 per nm², or 1/8 for each (1×1) cell of the unreconstructed face", "note": "Back bonds broken in the cell: 1. Added atoms that lie beneath a neighbour: 0. Its own record lists a doubt.", "r²SCAN+rVV10": -3.04, "RPBE": -2.62, "rev-vdW-DF2": -2.79}, {"member": "3.0 per nm², or 1/4 for each (1×1) cell of the unreconstructed face", "note": "Back bonds broken in the cell: 2. Added atoms that lie beneath a neighbour: 0. Its own record lists a doubt.", "r²SCAN+rVV10": -3.04, "RPBE": -2.67, "rev-vdW-DF2": -2.83}, {"member": "6.0 per nm², or 1/2 for each (1×1) cell of the unreconstructed face", "note": "Back bonds broken in the cell: 4. Added atoms that lie beneath a neighbour: 0. Its own record lists a doubt.", "r²SCAN+rVV10": -3.02, "RPBE": -2.75, "rev-vdW-DF2": -2.91}, {"member": "9.0 per nm², or 3/4 for each (1×1) cell of the unreconstructed face", "note": "Back bonds broken in the cell: 14. Added atoms that lie beneath a neighbour: 0. Atoms other than H, N, O, S and halogens that lie over 1.2 Å from the starting places that they best match: 4 V (up to 2.7 Å; 2 lifted by over 1.5 Å, and at most 1.8). Its own record lists a doubt.", "r²SCAN+rVV10": -3.02, "RPBE": -2.54, "rev-vdW-DF2": -2.79}, {"member": "11.9 per nm², or 1 for each (1×1) cell of the unreconstructed face", "note": "Back bonds broken in the cell: 16. Added atoms that lie beneath a neighbour: 0. Atoms other than H, N, O, S and halogens that lie over 1.2 Å from the starting places that they best match: 4 V (up to 2.7 Å; 2 lifted by over 1.5 Å, and at most 1.8). Its own record lists a doubt.", "r²SCAN+rVV10": -2.95, "RPBE": -2.48, "rev-vdW-DF2": -2.74}, {"member": "17.9 per nm², or 3/2 for each (1×1) cell of the unreconstructed face", "note": "Back bonds broken in the cell: 25. Added atoms that lie beneath a neighbour: 0. Atoms other than H, N, O, S and halogens that lie over 1.2 Å from the starting places that they best match: 5 V (up to 5.3 Å; 5 lifted by over 1.5 Å, and at most 4.3). Its own record lists a doubt.", "r²SCAN+rVV10": -2.63, "RPBE": -2.35, "rev-vdW-DF2": -2.62}, {"member": "23.9 per nm², or 2 for each (1×1) cell of the unreconstructed face", "note": "Back bonds broken in the cell: 48. Added atoms that lie beneath a neighbour: 4. Atoms other than H, N, O, S and halogens that lie over 1.2 Å from the starting places that they best match: 8 V (up to 3.3 Å; 8 lifted by over 1.5 Å, and at most 2.9). With so many moved, another matching of the atoms could give far fewer broken and new bonds. New bonds among the surface's own atoms: 4 N–N. Formed, and still on the surface: 4 N₂. Its own record lists a doubt.", "r²SCAN+rVV10": -2.77, "RPBE": -2.24, "rev-vdW-DF2": -2.53}], "agreement": {"margin": 0.03, "all methods": {"on_each_member's_sign": {"agree": 7, "disagree": 0}, "on_each_pair's_order": {"agree": 14, "disagree": 1, "too_close_to_tell": 6}}, "RPBE against r²SCAN+rVV10": {"on_each_member's_sign": {"agree": 7, "disagree": 0}, "on_each_pair's_order": {"agree": 14, "disagree": 1, "too_close_to_tell": 6}, "mean_difference": 0.403, "mean_absolute_difference_as_percent_of_the_mean_size": 13.8, "mean_absolute_difference_in_changes_between_members_as_percent_of_their_mean_size": 69.6}, "rev-vdW-DF2 against r²SCAN+rVV10": {"on_each_member's_sign": {"agree": 7, "disagree": 0}, "on_each_pair's_order": {"agree": 14, "disagree": 1, "too_close_to_tell": 6}, "mean_difference": 0.18, "mean_absolute_difference_as_percent_of_the_mean_size": 6.2, "mean_absolute_difference_in_changes_between_members_as_percent_of_their_mean_size": 54.3}}}, {"quantity": "the change of the work function, in eV", "methods_and_checks": ["r²SCAN+rVV10, on the lowest structures that a search on learned potentials and DFT's relaxations found. A mean or a change counts from the starting surface. RPBE and rev-vdW-DF2 are single points on the r²SCAN+rVV10 structures and lattice, and of those only rev-vdW-DF2 has dispersion. The cell keeps the untreated lattice, so a modified layer can be strained. Energies have no zero-point, thermal or spin–orbit terms, and none is a barrier. These values haven't been checked against measurements. A rebuilt layer's shift of levels depends on the structure that its search ended in, which all the methods share. In 76 such layers a second search moved it by a mean 22% (0.24 eV) in r²SCAN+rVV10, and by up to 2 eV, with a change of sign. It moved 78 plain overlayers' shifts by a mean 4%, and seven of those by 0.05 to 0.5 eV."], "members": [{"member": "1.5 per nm², or 1/8 for each (1×1) cell of the unreconstructed face", "note": "Its own record lists a doubt.", "r²SCAN+rVV10": 0.75, "RPBE": 0.69, "rev-vdW-DF2": 0.65}, {"member": "3.0 per nm², or 1/4 for each (1×1) cell of the unreconstructed face", "note": "Its own record lists a doubt.", "r²SCAN+rVV10": 1.38, "RPBE": 1.3, "rev-vdW-DF2": 1.21}, {"member": "6.0 per nm², or 1/2 for each (1×1) cell of the unreconstructed face", "note": "Its own record lists a doubt.", "r²SCAN+rVV10": 2.59, "RPBE": 2.35, "rev-vdW-DF2": 2.19}, {"member": "9.0 per nm², or 3/4 for each (1×1) cell of the unreconstructed face", "note": "Its own record lists a doubt.", "r²SCAN+rVV10": 1.57, "RPBE": 1.33, "rev-vdW-DF2": 1.18}, {"member": "11.9 per nm², or 1 for each (1×1) cell of the unreconstructed face", "note": "Its own record lists a doubt.", "r²SCAN+rVV10": 2.19, "RPBE": 1.96, "rev-vdW-DF2": 1.83}, {"member": "17.9 per nm², or 3/2 for each (1×1) cell of the unreconstructed face", "note": "Its own record lists a doubt.", "RPBE": 2.91, "rev-vdW-DF2": 2.72}, {"member": "23.9 per nm², or 2 for each (1×1) cell of the unreconstructed face", "note": "Its own record lists a doubt.", "r²SCAN+rVV10": 1.83, "RPBE": 1.5, "rev-vdW-DF2": 1.32}]}, {"quantity": "the energy to take off VO(g), in eV", "methods_and_checks": ["r²SCAN+rVV10. Each value is one local removal from the lowest structure that a search found, with ligands from within 5 Å. What stays behind was only relaxed, so a value is an upper bound, and can jump by several eV between members with the atom that was within reach and how well its hole heals. All the methods share those structures, so their agreement doesn't make such a jump a trend in etching. None has been checked against a measurement. RPBE and rev-vdW-DF2 are single points on the r²SCAN+rVV10 structures and lattice, and of those only rev-vdW-DF2 has dispersion. The cell keeps the untreated lattice, so a modified layer can be strained. Energies have no zero-point, thermal or spin–orbit terms, and none is a barrier."], "members": [{"member": "1.5 per nm², or 1/8 for each (1×1) cell of the unreconstructed face", "note": "Bonds cut: 4 V–N. It had 1 of its 1 ligand already. With the rest in its lowest known form it would be 6.63 eV in r²SCAN+rVV10, by a run with a doubt. Its own record lists a doubt.", "r²SCAN+rVV10": 6.89, "RPBE": 5.27, "rev-vdW-DF2": 6.41}, {"member": "3.0 per nm², or 1/4 for each (1×1) cell of the unreconstructed face", "note": "Bonds cut: 4 V–N. It had 1 of its 1 ligand already. Its own record lists a doubt.", "r²SCAN+rVV10": 6.63, "RPBE": 5.07, "rev-vdW-DF2": 6.25}, {"member": "6.0 per nm², or 1/2 for each (1×1) cell of the unreconstructed face", "note": "Bonds cut: 4 V–N. It had 1 of its 1 ligand already. Its own record lists a doubt.", "r²SCAN+rVV10": 6.72, "RPBE": 5.4, "rev-vdW-DF2": 6.61}, {"member": "17.9 per nm², or 3/2 for each (1×1) cell of the unreconstructed face", "note": "Bonds cut: 5 V–N and 2 V–O. It had 1 of its 1 ligand, but by the net change it left 1 of those behind, and took 1 from other atoms. Its own record lists a doubt.", "RPBE": 5.42, "rev-vdW-DF2": 6.64}]}, {"quantity": "the energy to take off NO(g), in eV", "methods_and_checks": ["r²SCAN+rVV10. Each value is one local removal from the lowest structure that a search found, with ligands from within 5 Å. What stays behind was only relaxed, so a value is an upper bound, and can jump by several eV between members with the atom that was within reach and how well its hole heals. All the methods share those structures, so their agreement doesn't make such a jump a trend in etching. None has been checked against a measurement. RPBE and rev-vdW-DF2 are single points on the r²SCAN+rVV10 structures and lattice, and of those only rev-vdW-DF2 has dispersion. The cell keeps the untreated lattice, so a modified layer can be strained. Energies have no zero-point, thermal or spin–orbit terms, and none is a barrier."], "members": [{"member": "1.5 per nm², or 1/8 for each (1×1) cell of the unreconstructed face", "note": "Bonds cut: 5 V–N and 1 V–O. It had none of its 1 ligand, and took 1 from other atoms. Its own record lists a doubt.", "r²SCAN+rVV10": 6.19, "RPBE": 4.65, "rev-vdW-DF2": 5.45}, {"member": "3.0 per nm², or 1/4 for each (1×1) cell of the unreconstructed face", "note": "Bonds cut: 5 V–N and 1 V–O. It had none of its 1 ligand, and took 1 from other atoms. With the rest in its lowest known form it would be 4.68 eV in r²SCAN+rVV10, by a run with a doubt. Its own record lists a doubt.", "r²SCAN+rVV10": 6.14, "RPBE": 4.67, "rev-vdW-DF2": 5.46}, {"member": "6.0 per nm², or 1/2 for each (1×1) cell of the unreconstructed face", "note": "Bonds cut: 5 V–N and 1 V–O. It had none of its 1 ligand, and took 1 from other atoms. Its own record lists a doubt.", "r²SCAN+rVV10": 6.0, "RPBE": 4.86, "rev-vdW-DF2": 5.6}, {"member": "9.0 per nm², or 3/4 for each (1×1) cell of the unreconstructed face", "note": "Bonds cut: 3 V–N and 2 V–O. It had none of its 1 ligand, and took 1 from other atoms. With the rest in its lowest known form it would be 4.67 eV in r²SCAN+rVV10, by a run with a doubt. Its own record lists a doubt.", "r²SCAN+rVV10": 5.96, "RPBE": 4.34, "rev-vdW-DF2": 5.38}, {"member": "17.9 per nm², or 3/2 for each (1×1) cell of the unreconstructed face", "note": "Bonds cut: 4 V–N and 1 V–O. It had none of its 1 ligand, and took 1 from other atoms. Its own record lists a doubt.", "RPBE": 3.01, "rev-vdW-DF2": 3.68}, {"member": "23.9 per nm², or 2 for each (1×1) cell of the unreconstructed face", "note": "Bonds cut: 1 N–N, 2 V–N and 3 V–O. It had none of its 1 ligand, and took 1 from other atoms. Its own record lists a doubt.", "r²SCAN+rVV10": 5.96, "RPBE": 3.72, "rev-vdW-DF2": 4.46}]}, {"quantity": "the energy to take off VO₂(g), in eV", "methods_and_checks": ["r²SCAN+rVV10. Each value is one local removal from the lowest structure that a search found, with ligands from within 5 Å. What stays behind was only relaxed, so a value is an upper bound, and can jump by several eV between members with the atom that was within reach and how well its hole heals. All the methods share those structures, so their agreement doesn't make such a jump a trend in etching. None has been checked against a measurement. RPBE and rev-vdW-DF2 are single points on the r²SCAN+rVV10 structures and lattice, and of those only rev-vdW-DF2 has dispersion. The cell keeps the untreated lattice, so a modified layer can be strained. Energies have no zero-point, thermal or spin–orbit terms, and none is a barrier."], "members": [{"member": "3.0 per nm², or 1/4 for each (1×1) cell of the unreconstructed face", "note": "Bonds cut: 5 V–N and 2 V–O. It had none of its 2 ligands, and took 2 from other atoms. Its own record lists a doubt.", "r²SCAN+rVV10": 6.58, "RPBE": 4.83, "rev-vdW-DF2": 5.96}, {"member": "6.0 per nm², or 1/2 for each (1×1) cell of the unreconstructed face", "note": "Bonds cut: 1 V–O and 4 V–N. It had 1 of its 2 ligands, and took 1 from other atoms. Its own record lists a doubt.", "r²SCAN+rVV10": 6.34, "RPBE": 4.59, "rev-vdW-DF2": 5.74}, {"member": "9.0 per nm², or 3/4 for each (1×1) cell of the unreconstructed face", "note": "Bonds cut: 5 V–N and 4 V–O. It had none of its 2 ligands, and took 2 from other atoms. With the rest in its lowest known form it would be 7.00 eV in r²SCAN+rVV10, by a run with a doubt. Its own record lists a doubt.", "r²SCAN+rVV10": 8.33, "RPBE": 5.86, "rev-vdW-DF2": 7.27}, {"member": "17.9 per nm², or 3/2 for each (1×1) cell of the unreconstructed face", "note": "Bonds cut: 5 V–N and 3 V–O. It had 1 of its 2 ligands, but by the net change it left 1 of those behind, and took 2 from other atoms. Its own record lists a doubt.", "RPBE": 4.24, "rev-vdW-DF2": 5.56}, {"member": "23.9 per nm², or 2 for each (1×1) cell of the unreconstructed face", "note": "Bonds cut: 6 V–O. It had 2 of its 2 ligands already. Its own record lists a doubt.", "r²SCAN+rVV10": 8.05, "RPBE": 4.2, "rev-vdW-DF2": 6.32}]}, {"quantity": "the energy to take off V(g), in eV", "methods_and_checks": ["r²SCAN+rVV10. Each value is one local removal from the lowest structure that a search found, with ligands from within 5 Å. What stays behind was only relaxed, so a value is an upper bound, and can jump by several eV between members with the atom that was within reach and how well its hole heals. All the methods share those structures, so their agreement doesn't make such a jump a trend in etching. None has been checked against a measurement. RPBE and rev-vdW-DF2 are single points on the r²SCAN+rVV10 structures and lattice, and of those only rev-vdW-DF2 has dispersion. The cell keeps the untreated lattice, so a modified layer can be strained. Energies have no zero-point, thermal or spin–orbit terms, and none is a barrier."], "members": [{"member": "9.0 per nm², or 3/4 for each (1×1) cell of the unreconstructed face", "note": "Bonds cut: 5 V–N and 1 V–O. Its own record lists a doubt.", "r²SCAN+rVV10": 8.9, "RPBE": 7.72, "rev-vdW-DF2": 9.02}, {"member": "23.9 per nm², or 2 for each (1×1) cell of the unreconstructed face", "note": "Bonds cut: 5 V–O. Its own record lists a doubt.", "r²SCAN+rVV10": 8.97, "RPBE": 6.99, "rev-vdW-DF2": 8.54}], "agreement": {"margin": 0.03, "all methods": {"on_each_member's_sign": {"agree": 2, "disagree": 0}, "on_each_pair's_order": {"agree": 0, "disagree": 1}}, "RPBE against r²SCAN+rVV10": {"on_each_member's_sign": {"agree": 2, "disagree": 0}, "on_each_pair's_order": {"agree": 0, "disagree": 1}, "mean_difference": -1.58, "mean_absolute_difference_as_percent_of_the_mean_size": 17.7, "mean_absolute_difference_in_changes_between_members_as_percent_of_their_mean_size": 1142.9}, "rev-vdW-DF2 against r²SCAN+rVV10": {"on_each_member's_sign": {"agree": 2, "disagree": 0}, "on_each_pair's_order": {"agree": 0, "disagree": 1}, "mean_difference": -0.155, "mean_absolute_difference_as_percent_of_the_mean_size": 3.1, "mean_absolute_difference_in_changes_between_members_as_percent_of_their_mean_size": 785.7}}}]}